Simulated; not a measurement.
{"formula": "C12H40As2Mn3N8S8", "space_group": "P-1", "property": "magnetocrystalline anisotropy and orbital moments", "method": {"name": "r²SCAN with spin–orbit coupling, in the projected form, by second variation, without the spins' canting", "program": "dft", "known_error": "On insulators with first-row d³ or high-spin d⁵ ions in our tests, it missed the measured anisotropy by up to 0.35 meV per magnetic atom. On eight of those in the DFT code, second variation missed by up to 0.13 meV, which was half of that crystal's measured value, and gave the wrong sign for one with a tiny anisotropy. r²SCAN has no unique form for spins that can tilt. On 60 random magnets with small cells, in the DFT code but with older PAW data and coarser k-meshes, the spin–orbit part in its multicollinear form, which we trust less, differed from the projected form's by a median of 21%, and had the other sign for 6."}, "notes": ["The anisotropy is for 0 K, and includes the dipolar energy. We haven't tested the orbital moments against measurements.", "The remaining notes are on the crystal's structure and ground state.", "Without a U, the gap in r²SCAN+rVV10 of a compound with moments on an open d shell can be several times too narrow.", "r²SCAN+rVV10 can choose the wrong magnetic order, or give one to a crystal that really has none."], "values": {"anisotropy_constant_MJ_per_m3": 0.026, "anisotropy_energy_meV_per_magnetic_atom": 0.042, "easy_axis": "[1 0.55 0.85]", "hard_axis": "[1 0.10 −0.57]", "direction_is_clear_of_the_known_error": false, "orbital_moments_μB": {"spins along [1 0.55 0.85]": {"Mn1": 0.002, "Mn2": 0.004}, "spins along [−0.65 1 −0.32]": {"Mn1": 0.002, "Mn2": 0.003}}}, "structure": {"cell": {"a": 6.904, "b": 10.341, "c": 10.661, "alpha": 87.32, "beta": 87.09, "gamma": 87.47}, "sites": [["N", "2i", 0.1621, 0.1825, 0.9442], ["N", "2i", 0.2189, 0.7967, 0.4409], ["N", "2i", 0.2399, 0.8563, 0.0196], ["N", "2i", 0.3018, 0.7066, 0.6821], ["H", "2i", 0.0122, 0.7378, 0.1976], ["H", "2i", 0.029, 0.6609, 0.5192], ["H", "2i", 0.0734, 0.3798, 0.8994], ["H", "2i", 0.1022, 0.8412, 0.3993], ["H", "2i", 0.1161, 0.4816, 0.6789], ["H", "2i", 0.125, 0.7125, 0.9211], ["H", "2i", 0.1718, 0.6987, 0.7315], ["H", "2i", 0.2233, 0.2162, 0.0214], ["H", "2i", 0.1919, 0.5964, 0.4022], ["H", "2i", 0.2709, 0.1679, 0.8778], ["H", "2i", 0.2636, 0.5238, 0.0449], ["H", "2i", 0.2626, 0.408, 0.559], ["H", "2i", 0.305, 0.8693, 0.1019], ["H", "2i", 0.3321, 0.8018, 0.3761], ["H", "2i", 0.3442, 0.871, 0.9493], ["H", "2i", 0.3641, 0.4406, 0.7028], ["H", "2i", 0.3551, 0.6284, 0.1516], ["H", "2i", 0.4111, 0.6861, 0.7421], ["H", "2i", 0.4638, 0.6109, 0.5446], ["H", "2i", 0.4495, 0.6296, -0.0065], ["Mn", "1a", 0, 0, 0], ["Mn", "2i", 0.3081, 0.9098, 0.6014], ["C", "2i", 0.0188, 0.2819, 0.8993], ["C", "2i", 0.1666, 0.7249, 0.0174], ["C", "2i", 0.179, 0.6616, 0.4807], ["C", "2i", 0.2616, 0.4772, 0.6333], ["C", "2i", 0.3137, 0.6118, 0.5828], ["C", "2i", 0.3174, 0.6206, 0.0537], ["As", "2i", 0.247, 0.1304, 0.296], ["S", "2i", 0.0121, 0.9697, 0.7476], ["S", "2i", 0.2346, 0.325, 0.2195], ["S", "2i", 0.2984, 0.133, 0.4964], ["S", "2i", 0.4948, 0.0135, 0.2219]], "relaxed_in": "r²SCAN+rVV10", "starting_structure": "a measured one from the Crystallography Open Database"}, "ground_state": {"method": "r²SCAN+rVV10", "program": "dft", "energy_above_hull_meV_per_atom": 67, "magnetic_order": "antiferromagnetic"}, "notes_on_the_results": {"notes": ["In the calculated order, spins are opposed in all of the Mn2–Mn2 pairs at 3.83 Å and in all of the Mn1–Mn2 pairs at 4.77 Å. An element's sites are numbered as they come in the structure. The real crystal's pattern can be another.", "Spin–orbit coupling is added to the collinear state by second variation. In r²SCAN the spin moments within atomic spheres are Mn1 ±4.17, Mn2 ±4.16 μB. Without spin–orbit coupling, and on a rough k-mesh, the gap is about 1.2 eV.", "The easiest direction comes out as [1 0.55 0.85]. Spins along [−0.65 1 −0.32] cost 0.042 meV per magnetic atom more, and along [1 0.10 −0.57], the hardest, 0.070. The barrier between the first two is K = 0.0265 MJ/m³. K is less than semilocal functionals usually miss by in an insulator, so which direction is easier isn't settled.", "In meV per magnetic atom, the energy along [−0.65 1 −0.32] less that along [1 0.55 0.85] is made of +0.047 from spin–orbit coupling in second variation and −0.005 from the dipolar fields between the atoms (without a sample's shape). Half the change in each element's spin–orbit energy is N +0.000, H +0.000, Mn +0.014, C +0.000, As +0.008, S +0.024. That splits what two elements cause together equally between them, and would add up to the first part if second order were exact.", "Orbital moments are means over a site's atoms, projected on orthogonalised (Löwdin) atomic orbitals, in second variation, and positive where parallel to the atom's spin.", "The dipolar part is summed over the spin density of the run without spin–orbit coupling. It leaves out each atom's field on itself, taking an atom to be all the points that lie nearest to it. With touching spheres as the atoms, it would be +0.000 meV per magnetic atom, in place of −0.005.", "In its projected form, r²SCAN sees the spin density only along the direction that is being tested, so a tilt of the spins away from that direction has no exchange field. Symmetry lets the spins cant when they lie along some of these directions. The projected form leaves out the energy of that canting, which can exceed the whole anisotropy, and reverse its sign. Second variation in the multicollinear form, which includes canting but can also give an ion a false anisotropy, above all one of spin ½, would make the whole energy along [−0.65 1 −0.32] less that along [1 0.55 0.85] +0.029 meV per magnetic atom, in place of +0.042.", "The finest k-mesh has 64 points, with a smearing of 0.05 eV. The directions are compared by their free energies at that smearing. The PAW data and the cutoff, of 561 eV, are the defaults of the DFT code."]}, "run_times": {"this_property": ["r²SCAN single point (146 atoms, 8 k-points, spin-polarised): 20 s on 16 vCPUs (Intel Xeon).", "NumPy and SciPy, dipolar sum over the spin density: 71 s on 16 vCPUs (Intel Xeon).", "r²SCAN single point with force-theorem magnetic anisotropy, continued from the converged state, 3 runs (146 atoms, 8 k-points, spin-polarised): from 1.7 min to 6.6 min (64-point k-mesh for the non-self-consistent bands) on 16 vCPUs (Intel Xeon), summing to 14 min.", "Together these used 4.1 vCPU-hours."]}}